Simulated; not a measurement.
{"formula": "CaMg3Bi3", "space_group": "R-3", "property": "plasma frequency and Fermi velocity", "method": {"name": "r²SCAN+rVV10", "program": "The DFT code and BoltzTraP2 26.3.1", "known_error": "In our tests on 28 metals, its plasma frequencies missed the measured ones by 13% in the median and were mostly too high, most of all in the magnets Fe and FeSn, at 1.7 and 2.6 times the measured."}, "notes": ["BoltzTraP2 interpolated the bands from 226 irreducible k-points. The sums over the Fermi surface are at 300 K, without spin–orbit coupling. The plasma frequency is Drude's, unscreened. All electrons are taken to have one mean free path λ, which isn't calculated. Correlations that make electrons heavier are left out."], "structure": {"cell": {"a": 8.201, "c": 22.404}, "sites": [["Ca", "6c", 0, 0, 0.1662], ["Mg", "18f", -0.0003, 0.336, 0.3773], ["Bi", "18f", -0.0008, 0.3268, 0.5772]], "relaxed_in": "r²SCAN+rVV10", "starting_structure": "a calculated one from the Alexandria database"}, "values": {"plasma_frequency_eV": 2.41, "rms_fermi_velocity_1e5_m_per_s": 3.69, "resistivity_times_mean_free_path_1e-16_ohm_m2": 34.0, "lowest_plasma_frequency_eV": 2.23, "highest_plasma_frequency_eV": 2.73, "resistivity_times_mean_free_path_along_best_axis_1e-16_ohm_m2": 28.2, "resistivity_times_mean_free_path_along_worst_axis_1e-16_ohm_m2": 38.0}, "ground_state": {"method": "r²SCAN+rVV10", "program": "dft", "energy_above_hull_meV_per_atom": 107, "magnetic_order": "none"}, "notes_on_the_results": {"notes": ["The plasma frequency is 2.23 eV in the ab plane and 2.73 along c, with a root mean square of 2.41. On their own k-mesh, these sums have 0.51 states per eV and atom at the Fermi level.", "The resistivity times λ is 38.0 × 10⁻¹⁶ Ω m² in the ab plane and 28.2 along c, with a harmonic mean of 34.0.", "The remaining notes are on the crystal's structure and ground state.", "Spin–orbit coupling takes the ground state's density of states at the Fermi level from 0.49 to 0.32 per eV per atom."]}, "run_times": {"this_property": ["r²SCAN+rVV10 single point with band energies, 5 runs (14 atoms, 100 k-points): from 8 s (bands at 40 k-points) to 40 s (bands at 320 k-points) on 16 vCPUs, summing to 2.0 min.", "BoltzTraP2, band interpolation and Boltzmann transport, 3 runs (14 atoms): from 3 s (5 bands, 40 irreducible k-points) to 3 s (5 bands, 226 irreducible k-points) on 4 vCPUs (AMD EPYC), summing to 9 s.", "Together these used 33 vCPU-minutes."]}}